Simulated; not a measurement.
{"formula": "KGdTe2", "space_group": "R-3m", "property": "dielectric response", "method": {"name": "r²SCAN+rVV10 finite displacements for the vibrations and the Born charges, by forces and Berry phases, and PBEsol perturbation theory for the electronic permittivity, at 0 K, in its magnetic order and averaged over that order's domains", "program": "dft", "known_error": "In our tests on magnetic insulators, nearly all with a U, PBEsol's electronic permittivity on its own structures was typically 17% above the measured one (17 crystals, whose mean errors ran from 5 to 40%), and in CrN, where it stood in as it does here, both permittivities were about 35% above those of one measured film."}, "notes": ["The indices and the reflectance, at normal incidence, hold well below the gap and above the vibrations, and the polarisability is by Clausius and Mossotti's relation. A single permittivity is a mean over directions, and the single index and the reflectance follow from the mean electronic permittivity. The principal indices are listed lowest first, and the birefringence is their spread.", "Tensors have x along a and y in the plane of a and b, and a Born tensor is that of the atom at its site's listed position, with a row for each direction of the field.", "The listed frequencies are harmonic, at Γ and transverse, with each degenerate set given once. Stability away from Γ wasn't calculated.", "The values leave out spin–orbit coupling.", "The remaining notes are on the crystal's structure and ground state.", "The gap in r²SCAN+rVV10 is typically 20 to 30% too narrow, by our tests.", "With spin–orbit coupling a gap in r²SCAN+rVV10 is usually too narrow, so it needn't be nearer the real one than the gap without.", "r²SCAN+rVV10 can choose the wrong magnetic order, or give one to a crystal that really has none."], "caution": "Some of these results are doubtful; see the notes after them.", "values": {"static_permittivity": 13.0, "electronic_permittivity": 7.17, "ionic_permittivity": 5.81, "refractive_index": 2.68, "principal_refractive_indices": [2.294, 2.851, 2.851], "birefringence": 0.557, "reflectance_below_the_gap": 0.208, "electronic_polarisability_Å3_per_formula_unit": 22.8, "static_permittivity_tensor": [[15.5, 0, 0], [0, 15.5, 0], [0, 0, 7.95]], "electronic_permittivity_tensor": [[8.13, 0, 0], [0, 8.13, 0], [0, 0, 5.26]], "born_charges_e": [{"site": "K", "mean": 1.24, "tensor": [[0.98, 0, 0], [0, 0.98, 0], [0, 0, 1.76]]}, {"site": "Gd", "mean": 3.48, "tensor": [[4.39, 0, 0], [0, 4.39, 0], [0, 0, 1.66]]}, {"site": "Te", "mean": -2.36, "tensor": [[-2.69, 0, 0], [0, -2.69, 0], [0, 0, -1.71]]}], "infrared_active_frequencies_cm-1": [92, 115, 135, 150], "permittivity_that_each_adds": [1.02, 3.9, 0.87, 0.03], "other_optical_frequencies_cm-1": [94, 118], "highest_polar_longitudinal_frequency_cm-1": 167}, "structure": {"cell": {"a": 4.501, "c": 24.287}, "sites": [["K", "3a", 0, 0, 0], ["Gd", "3b", 0, 0, 0.5], ["Te", "6c", 0, 0, 0.2378]], "relaxed_in": "r²SCAN+rVV10", "starting_structure": "a measured one from the Crystallography Open Database"}, "ground_state": {"method": "r²SCAN+rVV10", "program": "dft", "energy_above_hull_meV_per_atom": 0, "magnetic_order": "antiferromagnetic"}, "notes_on_the_results": {"notes": ["Perturbation theory here doesn't take r²SCAN with spin, so the electronic permittivity is PBEsol's, on the same structure. HSE06 gave no electronic permittivity. The response to a field didn't converge with the k-points of our usual mesh, and no finer one was run. So PBEsol stood in for HSE06. In our tests PBEsol+U's value was 8 to 34% above HSE06's in seven magnets, and 81% in one with a narrow gap, so it doesn't compare well with another crystal's in HSE06.", "Of the 5.81 that the ions add to the mean permittivity, 3.90 comes from the vibration at 115 cm⁻¹ (kinetic energy 39% K, 38% Te and 22% Gd), 1.02 from that at 92 cm⁻¹ (52% K and 43% Gd) and 0.87 from that at 135 cm⁻¹ (72% K and 24% Te). The polar vibrations' mean frequency, weighted by what each adds and taken over inverse squares, is 112 cm⁻¹.", "The lowest optical vibration's kinetic energy is 52% K and 43% Gd, and the highest one's 61% Gd, 20% Te and 19% K.", "The structure's symmetry forbids piezoelectricity.", "For comparison, the crystal was relaxed again and calculated wholly in PBEsol, without dispersion forces. Its volume there is 1.8% smaller. Its gap on the k-mesh is then 0.96 eV. That gives a mean electronic permittivity of 7.23 and a static one of 13.5, with the lowest vibration at 89 cm⁻¹. That relaxation, and any run in PBEsol with phonons or Berry phases, count in this record's times, but not in its values.", "A separate calculation in HSE06, on the structure that is given, and free to go on to a finer k-mesh, gave a mean electronic permittivity of 5.81."]}, "run_times": {"this_property": ["r²SCAN+rVV10 finite-difference Γ-point phonons with their ground state (8 atoms, 54 k-points, spin-polarised): 87 s on 16 vCPUs (AMD EPYC).", "r²SCAN+rVV10 single point with Berry-phase polarisation, 9 runs (8 atoms, 112 k-points, spin-polarised): 9 to 25 s each on 16 vCPUs (AMD EPYC), summing to 2.8 min.", "HSE06 single point (8 atoms, 16 k-points, spin-polarised): 20 s on 16 vCPUs (AMD EPYC).", "HSE06 DFPT permittivity and Born charges with their ground state (8 atoms, 16 k-points, spin-polarised): 14 min on 32 vCPUs (AMD EPYC).", "PBEsol single point, 4 runs (8 atoms, spin-polarised): from 7 s (32 k-points) to 23 s (192 k-points) on 4 vCPUs (AMD EPYC), summing to 65 s.", "PBEsol single point with band energies, 4 runs (8 atoms, 140 k-points, spin-polarised): from 10 s (bands at 36 k-points) to 14 s (bands at 138 k-points) on 16 vCPUs (AMD EPYC), summing to 47 s.", "PBEsol DFPT permittivity and Born charges with their ground state (8 atoms, 80 k-points, further k-points of its own for the field's response, spin-polarised): 57 s on 16 vCPUs (AMD EPYC).", "PBEsol relaxation (8 atoms, 72 k-points, spin-polarised, 5 steps): 12 s on 16 vCPUs (AMD EPYC).", "PBEsol DFPT Γ-point phonons, permittivity and Born charges with their ground state (8 atoms, 80 k-points, further k-points of its own for the field's response, spin-polarised): 72 s on 16 vCPUs (AMD EPYC).", "Together these used 9.4 vCPU-hours."]}}